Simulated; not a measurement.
{"formula": "MgAl2O4", "space_group": "R3m", "property": "spin–orbit splittings at the band edges", "method": {"name": "r²SCAN with spin–orbit coupling", "program": "dft", "known_error": "In our tests on 11 semiconductors with no atom heavier than tellurium, r²SCAN's split-off energies were typically 5% under the measured ones (in Carrier and Wei, arXiv:cond-mat/0403409), while its gaps are usually too narrow, and its spin splittings have had only one test against measurement (Sakano et al., arXiv:1205.3005)."}, "notes": ["The bands, and so the gap, were made self-consistent with spin–orbit coupling, with no atom moved.", "The remaining notes are on the crystal's structure and ground state.", "The gap in r²SCAN is typically 20 to 30% too narrow, by our tests."], "structure": {"cell": {"a": 5.701, "c": 56.127}, "sites": [["Mg", "3a", 0, 0, 0], ["Mg", "3a", 0, 0, 0.0605], ["Mg", "3a", 0, 0, 0.1549], ["Mg", "3a", 0, 0, 0.3114], ["Mg", "3a", 0, 0, 0.4046], ["Mg", "3a", 0, 0, 0.561], ["Mg", "3a", 0, 0, 0.8106], ["Mg", "3a", 0, 0, 0.9051], ["Al", "3a", 0, 0, 0.2496], ["Al", "3a", 0, 0, 0.5002], ["Al", "3a", 0, 0, 0.656], ["Al", "3a", 0, 0, 0.7504], ["Al", "9b", 0.1623, 0.8377, 0.1138], ["Al", "9b", 0.1621, 0.8379, 0.8639], ["Al", "9b", 0.1639, 0.8361, 0.3637], ["Al", "9b", 0.1642, 0.8358, 0.6142], ["O", "3a", 0, 0, 0.0953], ["O", "3a", 0, 0, 0.2165], ["O", "3a", 0, 0, 0.3453], ["O", "3a", 0, 0, 0.4669], ["O", "3a", 0, 0, 0.5961], ["O", "3a", 0, 0, 0.7176], ["O", "3a", 0, 0, 0.8454], ["O", "3a", 0, 0, 0.9637], ["O", "9b", 0.1463, 0.8537, 0.6774], ["O", "9b", 0.1604, 0.8396, 0.1782], ["O", "9b", 0.1597, 0.8403, 0.4282], ["O", "9b", 0.1634, 0.8366, 0.9281], ["O", "9b", 0.1793, 0.8207, 0.048], ["O", "9b", 0.1803, 0.8197, 0.5487], ["O", "9b", 0.1804, 0.8196, 0.7985], ["O", "9b", 0.1857, 0.8143, 0.3003]], "relaxed_in": "r²SCAN", "starting_structure": "a calculated one from the Materials Project"}, "values": {"r²SCAN_gap_without_the_coupling_eV": 5.37, "r²SCAN_gap_with_the_coupling_eV": 5.36, "valence_top_at": "Γ", "conduction_bottom_at": "Γ", "valence_spin_splitting_meV": 0, "valence_spin_splitting_coefficient_α_eV_Å": "under 0.05", "conduction_spin_splitting_meV": 0, "conduction_spin_splitting_coefficient_α_eV_Å": "under 0.05"}, "ground_state": {"method": "r²SCAN", "program": "dft", "energy_above_hull_meV_per_atom": 31, "magnetic_order": "none"}, "notes_on_the_results": {"notes": ["Without the coupling, neither edge is a threefold level that lies clear of the other bands, so no split-off energy is given.", "Spins at the valence edge: the band's two branches lie within 1 meV of each other. Near Γ they have no splitting that is linear in k, or one with a coefficient under 0.05 eV Å.", "Spins at the conduction edge: the band's two branches lie within 1 meV of each other. Near Γ they have no splitting that is linear in k, or one with a coefficient under 0.05 eV Å.", "The remaining notes are on the crystal's structure and ground state.", "The crystal lies 31 meV per atom above another structure of this formula, a measured one (COD 9005807) in space group Fd-3m."]}, "run_times": {"this_property": ["r²SCAN+SOC single point with band energies (56 atoms, 16 k-points, with a search for the band edges over many further k-points): 2.1 min on 16 vCPUs (Intel Xeon)."]}}